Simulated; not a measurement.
{"material": "amorphous Be₀.₅Hf₀.₅O₁.₂₉N₀.₁₄ on 4H-SiC", "family": "amorphous insulators on GaN and silicon carbide", "design": {"channel": "4H-SiC", "host": "Be", "guest": "Hf", "share": 0.5, "nitrogen": 0.1}, "what": "one periodic stack of amorphous Be₀.₅Hf₀.₅O₁.₂₉N₀.₁₄ and 4H-SiC(0001), with two interfaces", "formula": "Be23Hf23C120H24N8O69Si120", "method": "Quenched from the melt with the learned potential PET-MAD, and partly relaxed in r²SCAN with the channel's inner planes held. The barriers use this stack's line-up, HSE06 edges for the channel, and dielectric-dependent PBE0 edges for the vibrating glass. The channel is two mirrored halves, whose backs are capped with hydrogen and face each other across a gap.", "check_against_measurements": {"summary": "Barriers for holes were compared with 18 photoemission values from three groups, mostly of simple oxides on GaN. A change of insulator within one group's values was 0.63 eV off, against 1.03 eV for predicting no change, but among the metal oxides alone it was hardly better than predicting no change. Barriers for electrons failed the same check (1.6 eV off, no better than no change), and oxynitrides, the interface's own dipole and the other properties are unchecked.", "properties": {"barrier for holes": {"bar": "missed, with an error in a change of 0.63 eV, where 0.5 was allowed and predicting no change gives 1.03", "least_change_taken_as_resolved": "0.65 eV"}}, "failed": {"barrier for electrons": "an error in a change of 1.63 eV, against a bar of 0.50 and 1.60 for predicting no change"}}, "known_limit": "Against 12 measured cases on GaN and SiC, ten of this method's conduction edges were within about 0.8 eV, as often high as low. MgO's was about 3 eV too low, and that of an oxide of Al and Ti 1.5 eV too high. So a change in the barrier for electrons between insulators was no better than predicting none.", "caveats": ["By our own rule, a cell is partly crystallised if its cations' strongest Bragg peak is over half a perfect crystal's. Glassy ones have 0.15 to 0.4 of it, and some lie between.", "The hybrid's gaps of these glasses can miss those of real films by about 2 eV either way. Silica's is 9.9 eV against a measured 8.9 (Afanas'ev and Stesmans, 2000), and MgO's barriers on GaN are 2.3 eV for holes and 0.1 for electrons, against a measured 1.2 and 2.8 (Supardan and colleagues, 2019)."], "against_photoemission": "This very pair wasn't compared. In the check's Al₂Hf₂O₇ on 4H-SiC, the insulator's conduction edge over the channel's valence edge is 0.24 eV below one group's measured value, and the barrier for holes is 1.01 eV above one group's measured value. In the check's HfO₂ on 4H-SiC, the insulator's conduction edge over the channel's valence edge is 0.23 eV above one group's measured value, and the barrier for holes is 0.57 eV above one group's measured value. Nitrogen moves the valence edge, and this design may miss by another amount.", "quench_ps": 14.1, "partly_crystallised": false, "strongest_bragg_peak_of_the_cations": 0.219, "barriers_ev": {"electrons": 0.841, "holes": 1.766}, "r2scan_gap_at_one_k_point_ev": 2.615, "largest_force_left_ev_angstrom": 0.086, "structure_from_learned_potential": {"lattice_angstrom": [[9.228, 5.328, 0.0], [-9.228, 5.328, 0.0], [0.0, 0.0, 42.824]], "sites_fractional": [["Si", 0.9949, 0.4929, 0.6402], ["Si", 0.161, 0.832, 0.6423], ["Si", 0.0005, 0.9989, 0.6377], ["Si", 0.1676, 0.3303, 0.6407], ["Si", 0.3296, 0.6646, 0.6391], ["Si", 0.3381, 0.1718, 0.6409], ["Si", 0.5009, 0.5042, 0.6402], ["Si", 0.6663, 0.8299, 0.6377], ["Si", 0.5033, 0.9968, 0.6422], ["Si", 0.6657, 0.3359, 0.6404], ["Si", 0.8293, 0.6641, 0.6399], ["Si", 0.8348, 0.1633, 0.6379], ["C", 0.1617, 0.6643, 0.6265], ["C", 0.3345, 0.9998, 0.628], ["C", 0.1701, 0.1666, 0.625], ["C", 0.3316, 0.499, 0.6255], ["C", 0.4981, 0.831, 0.6251], ["C", 0.5011, 0.3361, 0.6254], ["C", 0.6668, 0.6658, 0.6239], ["C", 0.8323, 0.9978, 0.6237], ["C", 0.6664, 0.1669, 0.6263], ["C", 0.833, 0.4991, 0.6256], ["C", 0.9971, 0.83, 0.6252], ["C", 0.0011, 0.3313, 0.6251], ["Si", 0.1653, 0.6662, 0.5817], ["Si", 0.3335, 0.0, 0.5824], ["Si", 0.168, 0.1671, 0.5811], ["Si", 0.3331, 0.4998, 0.5813], ["Si", 0.4993, 0.833, 0.5811], ["Si", 0.5001, 0.3338, 0.5813], ["Si", 0.6667, 0.6664, 0.5806], ["Si", 0.8331, 0.9996, 0.5803], ["Si", 0.666, 0.1666, 0.5816], ["Si", 0.8333, 0.4999, 0.5813], ["Si", 0.9995, 0.8324, 0.5812], ["Si", 0.0005, 0.3332, 0.581], ["C", 0.1667, 0.5, 0.5666], ["C", 0.3333, 0.8333, 0.5666], ["C", 0.1667, 1.0, 0.5666], ["C", 0.3333, 0.3333, 0.5666], ["C", 0.5, 0.6667, 0.5666], ["C", 0.5, 0.1667, 0.5666], ["C", 0.6667, 0.5, 0.5666], ["C", 0.8333, 0.8333, 0.5666], ["C", 0.6667, 1.0, 0.5666], ["C", 0.8333, 0.3333, 0.5666], ["C", 0.0, 0.6667, 0.5666], ["C", 0.0, 0.1667, 0.5666], ["Si", 0.1667, 0.5, 0.5223], ["Si", 0.3333, 0.8333, 0.5223], ["Si", 0.1667, 1.0, 0.5223], ["Si", 0.3333, 0.3333, 0.5223], ["Si", 0.5, 0.6667, 0.5223], ["Si", 0.5, 0.1667, 0.5223], ["Si", 0.6667, 0.5, 0.5223], ["Si", 0.8333, 0.8333, 0.5223], ["Si", 0.6667, 1.0, 0.5223], ["Si", 0.8333, 0.3333, 0.5223], ["Si", 0.0, 0.6667, 0.5223], ["Si", 0.0, 0.1667, 0.5223], ["C", 0.1667, 0.6667, 0.5076], ["C", 0.3333, 0.0, 0.5076], ["C", 0.1667, 0.1667, 0.5076], ["C", 0.3333, 0.5, 0.5076], ["C", 0.5, 0.8333, 0.5076], ["C", 0.5, 0.3333, 0.5076], ["C", 0.6667, 0.6667, 0.5076], ["C", 0.8333, 0.0, 0.5076], ["C", 0.6667, 0.1667, 0.5076], ["C", 0.8333, 0.5, 0.5076], ["C", 0.0, 0.8333, 0.5076], ["C", 0.0, 0.3333, 0.5076], ["Si", 0.1667, 0.6667, 0.4635], ["Si", 0.3333, 0.0, 0.4635], ["Si", 0.1667, 0.1667, 0.4635], ["Si", 0.3333, 0.5, 0.4635], ["Si", 0.5, 0.8333, 0.4635], ["Si", 0.5, 0.3333, 0.4635], ["Si", 0.6667, 0.6667, 0.4635], ["Si", 0.8333, 0.0, 0.4635], ["Si", 0.6667, 0.1667, 0.4635], ["Si", 0.8333, 0.5, 0.4635], ["Si", 0.0, 0.8333, 0.4635], ["Si", 0.0, 0.3333, 0.4635], ["C", 1.0, 0.5, 0.449], ["C", 0.1667, 0.8333, 0.449], ["C", 0.0, 0.0, 0.449], ["C", 0.1667, 0.3333, 0.449], ["C", 0.3333, 0.6667, 0.449], ["C", 0.3333, 0.1667, 0.449], ["C", 0.5, 0.5, 0.449], ["C", 0.6667, 0.8333, 0.449], ["C", 0.5, 1.0, 0.449], ["C", 0.6667, 0.3333, 0.449], ["C", 0.8333, 0.6667, 0.449], ["C", 0.8333, 0.1667, 0.449], ["Si", 1.0, 0.5, 0.4047], ["Si", 0.1667, 0.8333, 0.4047], ["Si", 0.0, 0.0, 0.4047], ["Si", 0.1667, 0.3333, 0.4047], ["Si", 0.3333, 0.6667, 0.4047], ["Si", 0.3333, 0.1667, 0.4047], ["Si", 0.5, 0.5, 0.4047], ["Si", 0.6667, 0.8333, 0.4047], ["Si", 0.5, 1.0, 0.4047], ["Si", 0.6667, 0.3333, 0.4047], ["Si", 0.8333, 0.6667, 0.4047], ["Si", 0.8333, 0.1667, 0.4047], ["C", 0.1667, 0.6667, 0.39], ["C", 0.3333, 0.0, 0.39], ["C", 0.1667, 0.1667, 0.39], ["C", 0.3333, 0.5, 0.39], ["C", 0.5, 0.8333, 0.39], ["C", 0.5, 0.3333, 0.39], ["C", 0.6667, 0.6667, 0.39], ["C", 0.8333, 0.0, 0.39], ["C", 0.6667, 0.1667, 0.39], ["C", 0.8333, 0.5, 0.39], ["C", 0.0, 0.8333, 0.39], ["C", 0.0, 0.3333, 0.39], ["H", 0.1667, 0.6667, 0.365], ["H", 0.3333, 0.0, 0.365], ["H", 0.1667, 0.1667, 0.365], ["H", 0.3333, 0.5, 0.365], ["H", 0.5, 0.8333, 0.365], ["H", 0.5, 0.3333, 0.365], ["H", 0.6667, 0.6667, 0.365], ["H", 0.8333, 0.0, 0.365], ["H", 0.6667, 0.1667, 0.365], ["H", 0.8333, 0.5, 0.365], ["H", 0.0, 0.8333, 0.365], ["H", 0.0, 0.3333, 0.365], ["Si", 0.0048, 0.5023, 0.0024], ["Si", 0.1641, 0.8371, 0.9998], ["Si", 0.9994, 0.0049, 0.9988], ["Si", 0.1677, 0.3382, 0.0014], ["Si", 0.3353, 0.6695, 0.0007], ["Si", 0.3343, 0.1692, 0.9992], ["Si", 0.5016, 0.5075, 0.9995], ["Si", 0.6648, 0.8349, 0.9974], ["Si", 0.4996, 0.9999, 0.9998], ["Si", 0.6683, 0.3362, 0.9991], ["Si", 0.8295, 0.6655, 0.0005], ["Si", 0.8315, 0.1637, 0.9983], ["C", 0.169, 0.6716, 0.0146], ["C", 0.3334, 0.0024, 0.0139], ["C", 0.1687, 0.1705, 0.0142], ["C", 0.3343, 0.5027, 0.0153], ["C", 0.4991, 0.8352, 0.0148], ["C", 0.5007, 0.337, 0.013], ["C", 0.6661, 0.6699, 0.0149], ["C", 0.8318, 0.0004, 0.014], ["C", 0.6665, 0.1677, 0.0135], ["C", 0.8355, 0.5008, 0.015], ["C", 0.998, 0.8352, 0.0143], ["C", 0.9978, 0.3316, 0.0146], ["Si", 0.1674, 0.6681, 0.059], ["Si", 0.3334, 0.0004, 0.0586], ["Si", 0.1671, 0.1673, 0.0586], ["Si", 0.3341, 0.5006, 0.0591], ["Si", 0.5002, 0.8337, 0.0586], ["Si", 0.5, 0.3341, 0.0582], ["Si", 0.6666, 0.6678, 0.0586], ["Si", 0.8326, 0.9996, 0.0581], ["Si", 0.6668, 0.1666, 0.0582], ["Si", 0.8335, 0.5, 0.059], ["Si", 0.9993, 0.8337, 0.0585], ["Si", 0.9988, 0.332, 0.059], ["C", 0.1667, 0.5, 0.0734], ["C", 0.3333, 0.8333, 0.0734], ["C", 0.1667, 1.0, 0.0734], ["C", 0.3333, 0.3333, 0.0734], ["C", 0.5, 0.6667, 0.0734], ["C", 0.5, 0.1667, 0.0734], ["C", 0.6667, 0.5, 0.0734], ["C", 0.8333, 0.8333, 0.0734], ["C", 0.6667, 1.0, 0.0734], ["C", 0.8333, 0.3333, 0.0734], ["C", 0.0, 0.6667, 0.0734], ["C", 0.0, 0.1667, 0.0734], ["Si", 0.1667, 0.5, 0.1176], ["Si", 0.3333, 0.8333, 0.1176], ["Si", 0.1667, 1.0, 0.1176], ["Si", 0.3333, 0.3333, 0.1176], ["Si", 0.5, 0.6667, 0.1176], ["Si", 0.5, 0.1667, 0.1176], ["Si", 0.6667, 0.5, 0.1176], ["Si", 0.8333, 0.8333, 0.1176], ["Si", 0.6667, 1.0, 0.1176], ["Si", 0.8333, 0.3333, 0.1176], ["Si", 0.0, 0.6667, 0.1176], ["Si", 0.0, 0.1667, 0.1176], ["C", 0.1667, 0.6667, 0.1323], ["C", 0.3333, 0.0, 0.1323], ["C", 0.1667, 0.1667, 0.1323], ["C", 0.3333, 0.5, 0.1323], ["C", 0.5, 0.8333, 0.1323], ["C", 0.5, 0.3333, 0.1323], ["C", 0.6667, 0.6667, 0.1323], ["C", 0.8333, 0.0, 0.1323], ["C", 0.6667, 0.1667, 0.1323], ["C", 0.8333, 0.5, 0.1323], ["C", 0.0, 0.8333, 0.1323], ["C", 0.0, 0.3333, 0.1323], ["Si", 0.1667, 0.6667, 0.1764], ["Si", 0.3333, 0.0, 0.1764], ["Si", 0.1667, 0.1667, 0.1764], ["Si", 0.3333, 0.5, 0.1764], ["Si", 0.5, 0.8333, 0.1764], ["Si", 0.5, 0.3333, 0.1764], ["Si", 0.6667, 0.6667, 0.1764], ["Si", 0.8333, 0.0, 0.1764], ["Si", 0.6667, 0.1667, 0.1764], ["Si", 0.8333, 0.5, 0.1764], ["Si", 0.0, 0.8333, 0.1764], ["Si", 0.0, 0.3333, 0.1764], ["C", 1.0, 0.5, 0.191], ["C", 0.1667, 0.8333, 0.191], ["C", 0.0, 0.0, 0.191], ["C", 0.1667, 0.3333, 0.191], ["C", 0.3333, 0.6667, 0.191], ["C", 0.3333, 0.1667, 0.191], ["C", 0.5, 0.5, 0.191], ["C", 0.6667, 0.8333, 0.191], ["C", 0.5, 1.0, 0.191], ["C", 0.6667, 0.3333, 0.191], ["C", 0.8333, 0.6667, 0.191], ["C", 0.8333, 0.1667, 0.191], ["Si", 1.0, 0.5, 0.2352], ["Si", 0.1667, 0.8333, 0.2352], ["Si", 0.0, 0.0, 0.2352], ["Si", 0.1667, 0.3333, 0.2352], ["Si", 0.3333, 0.6667, 0.2352], ["Si", 0.3333, 0.1667, 0.2352], ["Si", 0.5, 0.5, 0.2352], ["Si", 0.6667, 0.8333, 0.2352], ["Si", 0.5, 1.0, 0.2352], ["Si", 0.6667, 0.3333, 0.2352], ["Si", 0.8333, 0.6667, 0.2352], ["Si", 0.8333, 0.1667, 0.2352], ["C", 0.1667, 0.6667, 0.2499], ["C", 0.3333, 0.0, 0.2499], ["C", 0.1667, 0.1667, 0.2499], ["C", 0.3333, 0.5, 0.2499], ["C", 0.5, 0.8333, 0.2499], ["C", 0.5, 0.3333, 0.2499], ["C", 0.6667, 0.6667, 0.2499], ["C", 0.8333, 0.0, 0.2499], ["C", 0.6667, 0.1667, 0.2499], ["C", 0.8333, 0.5, 0.2499], ["C", 0.0, 0.8333, 0.2499], ["C", 0.0, 0.3333, 0.2499], ["H", 0.1667, 0.6667, 0.2749], ["H", 0.3333, 0.0, 0.2749], ["H", 0.1667, 0.1667, 0.2749], ["H", 0.3333, 0.5, 0.2749], ["H", 0.5, 0.8333, 0.2749], ["H", 0.5, 0.3333, 0.2749], ["H", 0.6667, 0.6667, 0.2749], ["H", 0.8333, 0.0, 0.2749], ["H", 0.6667, 0.1667, 0.2749], ["H", 0.8333, 0.5, 0.2749], ["H", 0.0, 0.8333, 0.2749], ["H", 0.0, 0.3333, 0.2749], ["O", 0.4425, 0.1609, 0.8073], ["N", 0.6392, 0.8335, 0.9584], ["O", 0.4474, 0.4331, 0.7815], ["O", 0.3198, 0.6687, 0.6783], ["Hf", 0.7452, 0.0815, 0.8285], ["O", 0.1621, 0.0182, 0.9083], ["Hf", 0.1646, 0.4948, 0.7086], ["Be", 0.8612, 0.2937, 0.6984], ["O", 0.9345, 0.9023, 0.8047], ["O", 0.6537, 0.5323, 0.9082], ["O", 0.4214, 0.7533, 0.8031], ["O", 0.8388, 0.1511, 0.6767], ["O", 0.1616, 0.8476, 0.961], ["O", 0.4694, 0.3148, 0.8545], ["Hf", 0.1336, 0.3984, 0.8741], ["O", 0.3023, 0.3602, 0.9036], ["Be", 0.7909, 0.5032, 0.6964], ["Hf", 0.3701, 0.8298, 0.7646], ["O", 0.547, 0.2916, 0.749], ["O", 0.2127, 0.2175, 0.7306], ["O", 0.013, 0.8361, 0.8556], ["O", 0.8257, 0.5111, 0.7318], ["O", 0.0181, 0.1954, 0.9009], ["Be", 0.1266, 0.1945, 0.7688], ["Hf", 0.9684, 0.8288, 0.9363], ["O", 0.5184, 0.0413, 0.7571], ["O", 0.7837, 0.5421, 0.8555], ["Hf", 0.6571, 0.8425, 0.8838], ["Be", 0.4864, 0.654, 0.7297], ["Hf", 0.8372, 0.4075, 0.8291], ["O", 0.9822, 0.4428, 0.7881], ["O", 0.5145, 0.5293, 0.6777], ["O", 0.9815, 0.312, 0.7254], ["Hf", 0.5038, 0.1513, 0.7124], ["O", 0.0315, 0.9466, 0.7312], ["O", 0.5111, 0.533, 0.9607], ["Hf", 0.0031, 0.1248, 0.7098], ["O", 0.0292, 0.5037, 0.9633], ["O", 0.6694, 0.8265, 0.6763], ["Be", 0.0528, 0.3562, 0.801], ["Hf", 0.0149, 0.0137, 0.8731], ["O", 0.8157, 0.1453, 0.9597], ["N", 0.6916, 0.2169, 0.8542], ["O", 0.6386, 0.6651, 0.7285], ["O", 0.4991, 0.9983, 0.9605], ["O", 0.1796, 0.1078, 0.8416], ["O", 0.1701, 0.6437, 0.74], ["O", 0.1697, 0.3552, 0.9623], ["Be", 0.8009, 0.5962, 0.8888], ["O", 0.201, 0.107, 0.7817], ["O", 0.7005, 0.0374, 0.9093], ["N", 0.9568, 0.6531, 0.9063], ["O", 0.3587, 0.2009, 0.6798], ["Hf", 0.4735, 0.1205, 0.8531], ["O", 0.7296, 0.483, 0.7997], ["Be", 0.4923, 0.6857, 0.9465], ["O", 0.8474, 0.8551, 0.9019], ["Hf", 0.3431, 0.9887, 0.9309], ["Hf", 0.0002, 0.6213, 0.7665], ["N", 0.0123, 0.0193, 0.9594], ["O", 0.671, 0.3497, 0.6791], ["Hf", 0.8651, 0.4763, 0.9363], ["Hf", 0.3348, 0.2831, 0.8155], ["O", 0.3301, 0.1624, 0.9596], ["O", 0.1432, 0.8287, 0.6797], ["O", 0.8279, 0.3047, 0.9106], ["Be", 0.5481, 0.1852, 0.7786], ["O", 0.8628, 0.7058, 0.7668], ["Hf", 0.1359, 0.9237, 0.8127], ["O", 0.4654, 0.7878, 0.7284], ["O", 0.6544, 0.7045, 0.7893], ["N", 0.172, 0.3255, 0.6809], ["N", 0.6081, 0.6793, 0.849], ["O", 0.1895, 0.8352, 0.7761], ["O", 0.8306, 0.9898, 0.8548], ["O", 0.4977, 0.121, 0.9006], ["O", 0.2903, 0.0106, 0.7251], ["O", 0.0041, 0.0047, 0.6752], ["Be", 0.1843, 0.5123, 0.9479], ["O", 0.7761, 0.9912, 0.7242], ["Be", 0.6893, 0.9781, 0.6925], ["Hf", 0.6544, 0.5123, 0.7588], ["O", 0.5513, 0.9239, 0.8515], ["Be", 0.32, 0.6819, 0.8988], ["Be", 0.6596, 0.6663, 0.6908], ["O", 0.2776, 0.8128, 0.9052], ["Be", 0.6548, 0.5641, 0.9443], ["N", 0.8188, 0.6488, 0.9604], ["Be", 0.8573, 0.1761, 0.922], ["Be", 0.5478, 0.7108, 0.814], ["Be", 0.2853, 0.2817, 0.6972], ["Be", 0.3866, 0.8013, 0.839], ["O", 0.0034, 0.6786, 0.8148], ["O", 0.8006, 0.6431, 0.6785], ["O", 0.2939, 0.4164, 0.8455], ["Hf", 0.1774, 0.1972, 0.9354], ["O", 0.1795, 0.5271, 0.9114], ["O", 0.9759, 0.4641, 0.6793], ["Hf", 0.1103, 0.709, 0.87], ["O", 0.7204, 0.2162, 0.7194], ["O", 0.7171, 0.2243, 0.7933], ["Hf", 0.8286, 0.8787, 0.7624], ["Hf", 0.7874, 0.156, 0.7562], ["Be", 0.1391, 0.9151, 0.7074], ["Be", 0.4286, 0.8183, 0.6952], ["O", 0.2867, 0.6667, 0.8613], ["O", 0.9621, 0.2633, 0.8296], ["Be", 0.6653, 0.9905, 0.9466], ["O", 0.7218, 0.9799, 0.7869], ["N", 0.5215, 0.9847, 0.6825], ["Hf", 0.48, 0.4848, 0.8778], ["O", 0.3365, 0.5154, 0.7351], ["O", 0.6798, 0.3513, 0.9611], ["O", 0.474, 0.6844, 0.9073], ["O", 0.0145, 0.4927, 0.8586], ["O", 0.1824, 0.3443, 0.7862], ["Be", 0.6801, 0.1766, 0.8948], ["Hf", 0.7995, 0.688, 0.8216], ["Be", 0.2024, 0.0668, 0.7449], ["O", 0.9648, 0.1158, 0.7613], ["O", 0.2918, 0.9003, 0.841], ["O", 0.331, 0.6491, 0.9621], ["Be", 0.3216, 0.4376, 0.7657]]}, "structure_after_r2scan": {"lattice_angstrom": [[9.228, 5.328, 0.0], [-9.228, 5.328, 0.0], [0.0, 0.0, 42.824]], "sites_fractional": [["Si", 0.9952, 0.4919, 0.6402], ["Si", 0.1611, 0.8309, 0.6424], ["Si", 0.0004, 0.9978, 0.6379], ["Si", 0.1677, 0.3291, 0.6407], ["Si", 0.3296, 0.6634, 0.6391], ["Si", 0.3379, 0.1705, 0.6409], ["Si", 0.5008, 0.5031, 0.6403], ["Si", 0.6665, 0.8289, 0.6379], ["Si", 0.5031, 0.9954, 0.6425], ["Si", 0.6655, 0.3346, 0.6405], ["Si", 0.8296, 0.6631, 0.6399], ["Si", 0.8351, 0.1627, 0.6381], ["C", 0.162, 0.6636, 0.6266], ["C", 0.3345, 0.9988, 0.6282], ["C", 0.1696, 0.1652, 0.625], ["C", 0.3317, 0.4982, 0.6255], ["C", 0.4983, 0.8297, 0.6252], ["C", 0.5011, 0.3352, 0.6254], ["C", 0.667, 0.6649, 0.624], ["C", 0.8324, 0.997, 0.6239], ["C", 0.6666, 0.166, 0.6265], ["C", 0.8331, 0.4981, 0.6257], ["C", 0.9972, 0.8292, 0.6253], ["C", 0.0011, 0.3303, 0.6251], ["Si", 0.1652, 0.666, 0.5817], ["Si", 0.3336, 0.9998, 0.5825], ["Si", 0.1679, 0.1668, 0.5812], ["Si", 0.333, 0.4995, 0.5814], ["Si", 0.4994, 0.8327, 0.5812], ["Si", 0.5002, 0.3337, 0.5814], ["Si", 0.6668, 0.6663, 0.5806], ["Si", 0.833, 0.9993, 0.5804], ["Si", 0.666, 0.1665, 0.5817], ["Si", 0.8333, 0.4997, 0.5813], ["Si", 0.9993, 0.8321, 0.5813], ["Si", 0.0006, 0.333, 0.5811], ["C", 0.1667, 0.5, 0.5666], ["C", 0.3333, 0.8333, 0.5666], ["C", 0.1667, 1.0, 0.5666], ["C", 0.3333, 0.3333, 0.5666], ["C", 0.5, 0.6667, 0.5666], ["C", 0.5, 0.1667, 0.5666], ["C", 0.6667, 0.5, 0.5666], ["C", 0.8333, 0.8333, 0.5666], ["C", 0.6667, 1.0, 0.5666], ["C", 0.8333, 0.3333, 0.5666], ["C", 0.0, 0.6667, 0.5666], ["C", 0.0, 0.1667, 0.5666], ["Si", 0.1667, 0.5, 0.5223], ["Si", 0.3333, 0.8333, 0.5223], ["Si", 0.1667, 1.0, 0.5223], ["Si", 0.3333, 0.3333, 0.5223], ["Si", 0.5, 0.6667, 0.5223], ["Si", 0.5, 0.1667, 0.5223], ["Si", 0.6667, 0.5, 0.5223], ["Si", 0.8333, 0.8333, 0.5223], ["Si", 0.6667, 1.0, 0.5223], ["Si", 0.8333, 0.3333, 0.5223], ["Si", 0.0, 0.6667, 0.5223], ["Si", 0.0, 0.1667, 0.5223], ["C", 0.1667, 0.6667, 0.5076], ["C", 0.3333, 0.0, 0.5076], ["C", 0.1667, 0.1667, 0.5076], ["C", 0.3333, 0.5, 0.5076], ["C", 0.5, 0.8333, 0.5076], ["C", 0.5, 0.3333, 0.5076], ["C", 0.6667, 0.6667, 0.5076], ["C", 0.8333, 0.0, 0.5076], ["C", 0.6667, 0.1667, 0.5076], ["C", 0.8333, 0.5, 0.5076], ["C", 0.0, 0.8333, 0.5076], ["C", 0.0, 0.3333, 0.5076], ["Si", 0.1667, 0.6667, 0.4635], ["Si", 0.3333, 0.0, 0.4635], ["Si", 0.1667, 0.1667, 0.4635], ["Si", 0.3333, 0.5, 0.4635], ["Si", 0.5, 0.8333, 0.4635], ["Si", 0.5, 0.3333, 0.4635], ["Si", 0.6667, 0.6667, 0.4635], ["Si", 0.8333, 0.0, 0.4635], ["Si", 0.6667, 0.1667, 0.4635], ["Si", 0.8333, 0.5, 0.4635], ["Si", 0.0, 0.8333, 0.4635], ["Si", 0.0, 0.3333, 0.4635], ["C", 1.0, 0.5, 0.449], ["C", 0.1667, 0.8333, 0.449], ["C", 0.0, 0.0, 0.449], ["C", 0.1667, 0.3333, 0.449], ["C", 0.3333, 0.6667, 0.449], ["C", 0.3333, 0.1667, 0.449], ["C", 0.5, 0.5, 0.449], ["C", 0.6667, 0.8333, 0.449], ["C", 0.5, 1.0, 0.449], ["C", 0.6667, 0.3333, 0.449], ["C", 0.8333, 0.6667, 0.449], ["C", 0.8333, 0.1667, 0.449], ["Si", 1.0, 0.5, 0.4047], ["Si", 0.1667, 0.8333, 0.4047], ["Si", 0.0, 0.0, 0.4047], ["Si", 0.1667, 0.3333, 0.4047], ["Si", 0.3333, 0.6667, 0.4047], ["Si", 0.3333, 0.1667, 0.4047], ["Si", 0.5, 0.5, 0.4047], ["Si", 0.6667, 0.8333, 0.4047], ["Si", 0.5, 1.0, 0.4047], ["Si", 0.6667, 0.3333, 0.4047], ["Si", 0.8333, 0.6667, 0.4047], ["Si", 0.8333, 0.1667, 0.4047], ["C", 0.1667, 0.6667, 0.39], ["C", 0.3333, 0.0, 0.39], ["C", 0.1667, 0.1667, 0.39], ["C", 0.3333, 0.5, 0.39], ["C", 0.5, 0.8333, 0.39], ["C", 0.5, 0.3333, 0.39], ["C", 0.6667, 0.6667, 0.39], ["C", 0.8333, 0.0, 0.39], ["C", 0.6667, 0.1667, 0.39], ["C", 0.8333, 0.5, 0.39], ["C", 0.0, 0.8333, 0.39], ["C", 0.0, 0.3333, 0.39], ["H", 0.1667, 0.6667, 0.365], ["H", 0.3333, 0.0, 0.365], ["H", 0.1667, 0.1667, 0.365], ["H", 0.3333, 0.5, 0.365], ["H", 0.5, 0.8333, 0.365], ["H", 0.5, 0.3333, 0.365], ["H", 0.6667, 0.6667, 0.365], ["H", 0.8333, 0.0, 0.365], ["H", 0.6667, 0.1667, 0.365], ["H", 0.8333, 0.5, 0.365], ["H", 0.0, 0.8333, 0.365], ["H", 0.0, 0.3333, 0.365], ["Si", 0.0046, 0.5013, 0.0025], ["Si", 0.1642, 0.836, 0.9999], ["Si", 0.9992, 0.0046, 0.9989], ["Si", 0.1676, 0.3376, 0.0016], ["Si", 0.335, 0.6683, 0.0009], ["Si", 0.3345, 0.1687, 0.9993], ["Si", 0.5016, 0.5066, 0.9997], ["Si", 0.6645, 0.8342, 0.9975], ["Si", 0.499, 0.9991, 0.9999], ["Si", 0.6682, 0.3353, 0.9993], ["Si", 0.8291, 0.6641, 0.0006], ["Si", 0.831, 0.1628, 0.9986], ["C", 0.1688, 0.6707, 0.0147], ["C", 0.3332, 0.0017, 0.0139], ["C", 0.1689, 0.1702, 0.0142], ["C", 0.3343, 0.5019, 0.0154], ["C", 0.499, 0.8346, 0.0149], ["C", 0.5007, 0.3363, 0.0131], ["C", 0.6662, 0.669, 0.015], ["C", 0.8319, 1.0, 0.0142], ["C", 0.6661, 0.167, 0.0136], ["C", 0.8356, 0.4999, 0.015], ["C", 0.998, 0.8344, 0.0141], ["C", 0.9978, 0.331, 0.0147], ["Si", 0.1674, 0.668, 0.059], ["Si", 0.3333, 0.0002, 0.0585], ["Si", 0.1672, 0.1673, 0.0586], ["Si", 0.3341, 0.5003, 0.0591], ["Si", 0.5, 0.8335, 0.0586], ["Si", 0.5, 0.3339, 0.0582], ["Si", 0.6666, 0.6677, 0.0586], ["Si", 0.8326, 0.9993, 0.0581], ["Si", 0.6667, 0.1664, 0.0582], ["Si", 0.8336, 0.4998, 0.059], ["Si", 0.9991, 0.8335, 0.0584], ["Si", 0.9987, 0.3317, 0.059], ["C", 0.1667, 0.5, 0.0734], ["C", 0.3333, 0.8333, 0.0734], ["C", 0.1667, 1.0, 0.0734], ["C", 0.3333, 0.3333, 0.0734], ["C", 0.5, 0.6667, 0.0734], ["C", 0.5, 0.1667, 0.0734], ["C", 0.6667, 0.5, 0.0734], ["C", 0.8333, 0.8333, 0.0734], ["C", 0.6667, 1.0, 0.0734], ["C", 0.8333, 0.3333, 0.0734], ["C", 0.0, 0.6667, 0.0734], ["C", 0.0, 0.1667, 0.0734], ["Si", 0.1667, 0.5, 0.1176], ["Si", 0.3333, 0.8333, 0.1176], ["Si", 0.1667, 1.0, 0.1176], ["Si", 0.3333, 0.3333, 0.1176], ["Si", 0.5, 0.6667, 0.1176], ["Si", 0.5, 0.1667, 0.1176], ["Si", 0.6667, 0.5, 0.1176], ["Si", 0.8333, 0.8333, 0.1176], ["Si", 0.6667, 1.0, 0.1176], ["Si", 0.8333, 0.3333, 0.1176], ["Si", 0.0, 0.6667, 0.1176], ["Si", 0.0, 0.1667, 0.1176], ["C", 0.1667, 0.6667, 0.1323], ["C", 0.3333, 0.0, 0.1323], ["C", 0.1667, 0.1667, 0.1323], ["C", 0.3333, 0.5, 0.1323], ["C", 0.5, 0.8333, 0.1323], ["C", 0.5, 0.3333, 0.1323], ["C", 0.6667, 0.6667, 0.1323], ["C", 0.8333, 0.0, 0.1323], ["C", 0.6667, 0.1667, 0.1323], ["C", 0.8333, 0.5, 0.1323], ["C", 0.0, 0.8333, 0.1323], ["C", 0.0, 0.3333, 0.1323], ["Si", 0.1667, 0.6667, 0.1764], ["Si", 0.3333, 0.0, 0.1764], ["Si", 0.1667, 0.1667, 0.1764], ["Si", 0.3333, 0.5, 0.1764], ["Si", 0.5, 0.8333, 0.1764], ["Si", 0.5, 0.3333, 0.1764], ["Si", 0.6667, 0.6667, 0.1764], ["Si", 0.8333, 0.0, 0.1764], ["Si", 0.6667, 0.1667, 0.1764], ["Si", 0.8333, 0.5, 0.1764], ["Si", 0.0, 0.8333, 0.1764], ["Si", 0.0, 0.3333, 0.1764], ["C", 1.0, 0.5, 0.191], ["C", 0.1667, 0.8333, 0.191], ["C", 0.0, 0.0, 0.191], ["C", 0.1667, 0.3333, 0.191], ["C", 0.3333, 0.6667, 0.191], ["C", 0.3333, 0.1667, 0.191], ["C", 0.5, 0.5, 0.191], ["C", 0.6667, 0.8333, 0.191], ["C", 0.5, 1.0, 0.191], ["C", 0.6667, 0.3333, 0.191], ["C", 0.8333, 0.6667, 0.191], ["C", 0.8333, 0.1667, 0.191], ["Si", 1.0, 0.5, 0.2352], ["Si", 0.1667, 0.8333, 0.2352], ["Si", 0.0, 0.0, 0.2352], ["Si", 0.1667, 0.3333, 0.2352], ["Si", 0.3333, 0.6667, 0.2352], ["Si", 0.3333, 0.1667, 0.2352], ["Si", 0.5, 0.5, 0.2352], ["Si", 0.6667, 0.8333, 0.2352], ["Si", 0.5, 1.0, 0.2352], ["Si", 0.6667, 0.3333, 0.2352], ["Si", 0.8333, 0.6667, 0.2352], ["Si", 0.8333, 0.1667, 0.2352], ["C", 0.1667, 0.6667, 0.2499], ["C", 0.3333, 0.0, 0.2499], ["C", 0.1667, 0.1667, 0.2499], ["C", 0.3333, 0.5, 0.2499], ["C", 0.5, 0.8333, 0.2499], ["C", 0.5, 0.3333, 0.2499], ["C", 0.6667, 0.6667, 0.2499], ["C", 0.8333, 0.0, 0.2499], ["C", 0.6667, 0.1667, 0.2499], ["C", 0.8333, 0.5, 0.2499], ["C", 0.0, 0.8333, 0.2499], ["C", 0.0, 0.3333, 0.2499], ["H", 0.1667, 0.6667, 0.2749], ["H", 0.3333, 0.0, 0.2749], ["H", 0.1667, 0.1667, 0.2749], ["H", 0.3333, 0.5, 0.2749], ["H", 0.5, 0.8333, 0.2749], ["H", 0.5, 0.3333, 0.2749], ["H", 0.6667, 0.6667, 0.2749], ["H", 0.8333, 0.0, 0.2749], ["H", 0.6667, 0.1667, 0.2749], ["H", 0.8333, 0.5, 0.2749], ["H", 0.0, 0.8333, 0.2749], ["H", 0.0, 0.3333, 0.2749], ["O", 0.4454, 0.1599, 0.8076], ["N", 0.6396, 0.8324, 0.9584], ["O", 0.4507, 0.4313, 0.7818], ["O", 0.3197, 0.6661, 0.6784], ["Hf", 0.7469, 0.0778, 0.8287], ["O", 0.1628, 0.018, 0.9087], ["Hf", 0.1654, 0.4938, 0.7085], ["Be", 0.8633, 0.2911, 0.6988], ["O", 0.9377, 0.8997, 0.805], ["O", 0.6543, 0.5308, 0.9084], ["O", 0.4251, 0.752, 0.8036], ["O", 0.8407, 0.1505, 0.6769], ["O", 0.1615, 0.8467, 0.961], ["O", 0.4699, 0.313, 0.8548], ["Hf", 0.1353, 0.3979, 0.8742], ["O", 0.302, 0.3594, 0.9037], ["Be", 0.7925, 0.5013, 0.6963], ["Hf", 0.3728, 0.8264, 0.7648], ["O", 0.5494, 0.2892, 0.7491], ["O", 0.2144, 0.2155, 0.7307], ["O", 0.0161, 0.8346, 0.8561], ["O", 0.8289, 0.5099, 0.7316], ["O", 0.018, 0.1942, 0.9012], ["Be", 0.1297, 0.1925, 0.7684], ["Hf", 0.9671, 0.8273, 0.9368], ["O", 0.5191, 0.0376, 0.7575], ["O", 0.7857, 0.5391, 0.8557], ["Hf", 0.6584, 0.8406, 0.8844], ["Be", 0.4863, 0.6487, 0.7292], ["Hf", 0.838, 0.4037, 0.8292], ["O", 0.9867, 0.4411, 0.7885], ["O", 0.514, 0.5271, 0.6778], ["O", 0.9829, 0.3102, 0.7256], ["Hf", 0.5065, 0.1513, 0.7121], ["O", 0.034, 0.9444, 0.7314], ["O", 0.5114, 0.5318, 0.961], ["Hf", 0.0049, 0.1236, 0.7096], ["O", 0.0278, 0.5019, 0.9635], ["O", 0.6701, 0.8247, 0.6766], ["Be", 0.0564, 0.3537, 0.8013], ["Hf", 0.0168, 0.0116, 0.873], ["O", 0.8153, 0.1438, 0.96], ["N", 0.6925, 0.2137, 0.8545], ["O", 0.6384, 0.66, 0.7284], ["O", 0.497, 0.9966, 0.9606], ["O", 0.183, 0.1051, 0.8419], ["O", 0.1716, 0.6408, 0.7402], ["O", 0.1699, 0.3537, 0.9625], ["Be", 0.8007, 0.5939, 0.8888], ["O", 0.2028, 0.1038, 0.7816], ["O", 0.7004, 0.0353, 0.9096], ["N", 0.9573, 0.6514, 0.9064], ["O", 0.3586, 0.1988, 0.6799], ["Hf", 0.4745, 0.1183, 0.8533], ["O", 0.7353, 0.4823, 0.7995], ["Be", 0.4919, 0.685, 0.9467], ["O", 0.8487, 0.8535, 0.902], ["Hf", 0.3422, 0.9883, 0.931], ["Hf", 0.0027, 0.6195, 0.767], ["N", 0.0127, 0.0183, 0.9594], ["O", 0.6699, 0.3472, 0.6794], ["Hf", 0.8648, 0.4743, 0.9364], ["Hf", 0.3356, 0.2803, 0.8156], ["O", 0.3298, 0.1625, 0.9599], ["O", 0.1431, 0.825, 0.6799], ["O", 0.8271, 0.3024, 0.9109], ["Be", 0.5495, 0.1814, 0.7786], ["O", 0.8655, 0.7042, 0.7671], ["Hf", 0.1392, 0.921, 0.8129], ["O", 0.4671, 0.7839, 0.7285], ["O", 0.6571, 0.7023, 0.7896], ["N", 0.1727, 0.3237, 0.6811], ["N", 0.6099, 0.6771, 0.8493], ["O", 0.1931, 0.8318, 0.7766], ["O", 0.8319, 0.9874, 0.8553], ["O", 0.4996, 0.1212, 0.9009], ["O", 0.2921, 0.0086, 0.7252], ["O", 0.004, 0.0022, 0.6754], ["Be", 0.1843, 0.5108, 0.9481], ["O", 0.7776, 0.9901, 0.7244], ["Be", 0.6904, 0.9759, 0.6928], ["Hf", 0.6571, 0.5102, 0.7589], ["O", 0.5533, 0.9209, 0.8518], ["Be", 0.3195, 0.6803, 0.8991], ["Be", 0.6604, 0.6634, 0.6907], ["O", 0.2782, 0.8118, 0.9055], ["Be", 0.6544, 0.5624, 0.9444], ["N", 0.8187, 0.6469, 0.9605], ["Be", 0.8564, 0.1752, 0.9222], ["Be", 0.5499, 0.7079, 0.8143], ["Be", 0.2864, 0.2802, 0.6973], ["Be", 0.3883, 0.7986, 0.8396], ["O", 0.0063, 0.6782, 0.8151], ["O", 0.8004, 0.6405, 0.6785], ["O", 0.2949, 0.415, 0.8455], ["Hf", 0.1767, 0.1963, 0.9354], ["O", 0.1784, 0.5258, 0.9118], ["O", 0.977, 0.4622, 0.6794], ["Hf", 0.1097, 0.7056, 0.8703], ["O", 0.7224, 0.2141, 0.7197], ["O", 0.7187, 0.221, 0.7936], ["Hf", 0.8325, 0.8777, 0.7627], ["Hf", 0.7905, 0.1546, 0.7564], ["Be", 0.1408, 0.9121, 0.7076], ["Be", 0.4307, 0.8152, 0.6952], ["O", 0.2878, 0.6634, 0.8619], ["O", 0.9637, 0.2601, 0.8296], ["Be", 0.6665, 0.9894, 0.9468], ["O", 0.7258, 0.9778, 0.7871], ["N", 0.5226, 0.9826, 0.6829], ["Hf", 0.4805, 0.4825, 0.8778], ["O", 0.3365, 0.5109, 0.7352], ["O", 0.6809, 0.3511, 0.9614], ["O", 0.4734, 0.6832, 0.9076], ["O", 0.0142, 0.4895, 0.859], ["O", 0.1855, 0.3409, 0.7865], ["Be", 0.6789, 0.1746, 0.895], ["Hf", 0.8016, 0.6855, 0.8216], ["Be", 0.2038, 0.0637, 0.7448], ["O", 0.9678, 0.1149, 0.7616], ["O", 0.295, 0.8977, 0.8412], ["O", 0.3307, 0.6474, 0.9624], ["Be", 0.3245, 0.4347, 0.7659]]}, "definitions": "The barrier for holes is the channel's valence edge less the insulator's, and that for electrons is the insulator's conduction edge less the channel's. By our own rule, the glass's valence edge passes over one filled level for every 20 anions, which in oxides usually puts it 0.2 to 0.7 eV under the highest, and with nitrogen can put it further. Its conduction edge passes over up to as many empty levels that are spread over fewer than ten atoms.", "run_times": ["r²SCAN and HSE06 on the channel's crystal (8 atoms): 8 s on 16 vCPUs (Intel Xeon).", "melt, quench and vibrations of the glass with PET-MAD, 6 runs (117 atoms): 2,008 to 2,180 s each on 4 vCPUs (AMD EPYC, Intel Xeon).", "r²SCAN relaxation of the glass in the DFT code, 6 runs (117 atoms): 238 to 533 s each on 16 vCPUs (Intel Xeon).", "levels of the glass in the DFT code, once with HSE06 and twice with dielectric-dependent PBE0, 6 runs (117 atoms): 568 to 757 s each on 16 vCPUs (Intel Xeon).", "melt and quench of the insulator on the channel with PET-MAD, 10 runs (291 atoms): 993 to 1,577 s each on 16 vCPUs (AMD EPYC).", "r²SCAN relaxation of the stack in the DFT code, 10 runs (387 atoms): 249 to 673 s each on 16 vCPUs (Intel Xeon)."]}